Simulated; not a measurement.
{"formula": "C2H14F4O5SZr", "space_group": "P-1", "property": "refractive index and optical absorption", "method": {"name": "r²SCAN+rVV10 by independent particles, moved to HSE06's gap, without excitons, local fields, phonons or spin–orbit coupling", "program": "dft", "known_error": "In our tests on three crystals of molecules or rare-gas atoms the refractive index was 6 to 9% too high, partly because their relaxed cells are denser than the measured ones."}, "notes": ["The onsets rest on HSE06's gap, which is too narrow in such crystals, and leave out excitons, which lower a real edge and so take back much of that error, or reverse it. In our two tests, that gap lay 0.3 and 0.4 eV above the measured edge of absorption.", "Coordinates of k are in the reciprocal axes of the conventional cell.", "The remaining notes are on the crystal's structure and ground state.", "In a crystal of molecules, the gap in r²SCAN+rVV10 was typically 35 to 45% narrower than by G₀W₀ in our tests."], "structure": {"cell": {"a": 7.163, "b": 8.175, "c": 9.142, "alpha": 97.48, "beta": 97.87, "gamma": 108.8}, "sites": [["Zr", "2i", 0.1769, 0.3176, 0.2369], ["H", "2i", 0.1246, 0.9204, 1.0002], ["H", "2i", 0.1794, 0.8278, 0.2208], ["H", "2i", 0.1901, 0.2799, 0.8241], ["H", "2i", 0.218, 0.7741, 0.9548], ["H", "2i", 0.1857, 0.9343, 0.4065], ["H", "2i", 0.2055, 0.1946, 0.6354], ["H", "2i", 0.2449, 0.9223, 0.7027], ["H", "2i", 0.3435, 0.4198, 0.7188], ["H", "2i", 0.3398, 0.8033, 0.3792], ["H", "2i", 0.4219, 0.6573, 0.0505], ["H", "2i", 0.4432, 0.0531, 0.8087], ["H", "2i", 0.4663, 0.6447, 0.5652], ["H", "2i", 0.447, 0.2051, 0.0326], ["H", "2i", 0.5059, 0.1813, 0.3135], ["C", "2i", 0.2069, 0.3088, 0.7124], ["C", "2i", 0.1977, 0.8189, 0.3394], ["O", "2i", 0.0113, 0.5203, 0.7617], ["O", "2i", 0.0914, 0.8001, 0.9447], ["O", "2i", 0.3909, 0.9631, 0.717], ["O", "2i", 0.4483, 0.7757, 0.0275], ["O", "2i", 0.4471, 0.2733, 0.3445], ["S", "2i", -0.0006, 0.6316, 0.3633], ["F", "2i", 0.0161, 0.1482, 0.353], ["F", "2i", 0.2172, 0.1144, 0.0989], ["F", "2i", 0.309, 0.5063, 0.4239], ["F", "2i", 0.3393, 0.4661, 0.1093]], "relaxed_in": "r²SCAN+rVV10", "starting_structure": "a measured one from the Crystallography Open Database"}, "values": {"refractive_index_at_long_wavelengths": 1.55, "electronic_permittivity": 2.4, "refractive_index_at_589_nm": 1.56, "refractive_index_at_589_nm_by_polarisation": {"at 16° from c": 1.52, "nearly perpendicular to the bc plane": 1.56, "at 23° from b": 1.6}, "birefringence_at_long_wavelengths": 0.073, "birefringence_at_589_nm": 0.076, "abbe_number": 63, "onset_of_direct_absorption_at_1_per_μm_eV": 6.38, "onset_above_band_gap_eV": 0.05, "onset_of_direct_absorption_at_10_per_μm_eV": 6.43, "direct_absorption_at_589_nm_per_μm": 0, "efficiency_of_an_ideal_solar_cell_0.5_μm_thick_by_direct_absorption_percent": 0.0}, "ground_state": {"method": "r²SCAN+rVV10", "program": "dft", "energy_above_hull_meV_per_atom": 53, "magnetic_order": "none"}, "notes_on_the_results": {"notes": ["Every transition is moved up by 1.13 eV, which makes the least direct gap 6.35 eV, as in HSE06. That is also its band gap, to within 0.02 eV.", "The transition across r²SCAN+rVV10's least direct gap, at a point near k = (0.2, 0.09, 0.42), is forbidden or nearly so: its Kane energy 2|p|²/m is under 0.01 eV. The first transition at that point whose mean Kane energy is 1 eV or more lies 2.05 eV higher. But absorption is strong just above that gap, so the transition across the least direct gap doesn't describe the edge.", "Some polarisation reaches 1 per μm at 6.37 eV, and at 7.31 eV all of them do, a spread of 0.94 eV. The first polarisation lies at 18° from b and the last at 44° from c, 84° apart. In between, the strongest absorption falls back to 0.05 per μm, at 6.81 eV.", "Up to 13 eV, the mean ε₂, smoothed by 0.1 eV, has 5 peaks, of which the lowest in energy and the most prominent are 0.28 at 6.6 eV, 0.93 at 7.7 eV, 2.3 at 9.4 eV and 2.6 at 11.5 eV.", "The remaining notes are on the crystal's structure and ground state.", "Its volume ends 8% smaller than in the measured structure from which it began. The calculation leaves out thermal and zero-point expansion."]}, "run_times": {"this_property": ["HSE06 single point with band energies (54 atoms, 12 k-points, bands at 8 k-points): 40 s on 16 vCPUs (Intel Xeon).", "r²SCAN+rVV10 single point with independent-particle optics (54 atoms, 48 k-points, 232 bands, k·p interpolation between the k-points): 77 s on 16 vCPUs (Intel Xeon).", "r²SCAN+rVV10 single point with independent-particle optics (54 atoms, 48 k-points, 1 k-point for the optics, 95 empty bands): 55 s on 16 vCPUs (Intel Xeon).", "Together these used 46 vCPU-minutes."]}}